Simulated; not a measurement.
{"formula": "Sc7Rh2Se2", "space_group": "Imm2", "property": "plasma frequency and Fermi velocity", "method": {"name": "r²SCAN", "program": "The DFT code and BoltzTraP2 26.3.1", "known_error": "In our tests on 28 metals, its plasma frequencies missed the measured ones by 13% in the median and were mostly too high, most of all in the magnets Fe and FeSn, at 1.7 and 2.6 times the measured."}, "notes": ["BoltzTraP2 interpolated the bands from 181 irreducible k-points. The sums over the Fermi surface are at 300 K, without spin–orbit coupling. The plasma frequency is Drude's, unscreened. All electrons are taken to have one mean free path λ, which isn't calculated. Correlations that make electrons heavier are left out."], "structure": {"cell": {"a": 3.655, "b": 14.118, "c": 8.634}, "sites": [["Sc", "2a", 0, 0, 0], ["Sc", "4d", 0, 0.1235, 0.4091], ["Sc", "4d", 0, 0.3182, 0.6261], ["Sc", "4d", 0, 0.3607, 0.2552], ["Rh", "4d", 0, 0.2383, 0.9331], ["Se", "2a", 0, 0, 0.6584], ["Se", "2b", 0, 0.5, 0.7557]], "relaxed_in": "r²SCAN", "starting_structure": "a calculated one, made by putting other elements into a structure from the Materials Project or the Crystallography Open Database and relaxing it with the learned potential PET-OMat"}, "values": {"plasma_frequency_eV": 1.5, "rms_fermi_velocity_1e5_m_per_s": 1.62, "resistivity_times_mean_free_path_1e-16_ohm_m2": 40.1, "lowest_plasma_frequency_eV": 1.05, "highest_plasma_frequency_eV": 2.11, "resistivity_times_mean_free_path_along_best_axis_1e-16_ohm_m2": 21.9, "resistivity_times_mean_free_path_along_worst_axis_1e-16_ohm_m2": 69.9}, "ground_state": {"method": "r²SCAN", "program": "dft", "energy_above_hull_meV_per_atom": 0, "magnetic_order": "none"}, "notes_on_the_results": {"notes": ["The plasma frequency is 2.11 eV along a, 1.07 along c and 1.05 along b, with a root mean square of 1.50. On their own k-mesh, these sums have 0.66 states per eV and atom at the Fermi level.", "The resistivity times λ is 21.9 × 10⁻¹⁶ Ω m² along a, 66.5 along c and 69.9 along b, with a harmonic mean of 40.1."]}, "run_times": {"this_property": ["r²SCAN single point with band energies, 3 runs (11 atoms, 216 k-points): from 15 s (bands at 76 k-points) to 41 s (bands at 320 k-points) on 16 vCPUs (AMD EPYC), summing to 78 s.", "BoltzTraP2, band interpolation and Boltzmann transport, 2 runs (11 atoms): 4 s (8 bands, 76 irreducible k-points) and 5 s (9 bands, 181 irreducible k-points) on 4 vCPUs (AMD EPYC).", "Together these used 21 vCPU-minutes."]}}